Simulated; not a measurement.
{"formula": "Cs3PO3S", "space_group": "P2_1/m", "property": "relaxed structure and formation energy", "method": {"name": "r²SCAN", "program": "dft", "known_error": "On oxides and halides in our tests, it missed measured formation enthalpies by 0.07 eV per atom and volumes by 1% on average. Its competing phases and elements may have used any of our builds. Put on one zero, their energies agreed within 0.13 meV per atom in nine of ten, but about one magnetic run in fifty ended in another state."}, "notes": ["A learned potential took the relaxation's first steps, and DFT finished it. No distortion of lower symmetry was looked for, except any that an order of spins or orbitals brings, so the crystal may be unstable against one.", "The hull is built from a list of measured and predicted phases of these elements, in the same method. Most of those were relaxed by a learned potential and then loosely by DFT, which in a few left the potential's cell as it was.", "A label such as Cs1 counts that element's sites, in the structure's order.", "The formation energy is relative to bcc Cs, black P (measured enthalpies usually start from red P or else from white P, which lies higher), O₂ molecules and orthorhombic S₈.", "Our list of phases has no other structure of this formula, so none was compared.", "The gap in r²SCAN is typically 20 to 30% too narrow, by our tests."], "structure": {"cell": {"a": 6.788, "b": 6.281, "c": 9.423, "beta": 98.58}, "sites": [["Cs", "2e", 0.1808, 0.25, 0.027], ["Cs", "2e", 0.2465, 0.25, 0.5065], ["Cs", "2e", 0.712, 0.25, 0.241], ["P", "2e", 0.8213, 0.25, 0.7081], ["O", "2e", 0.7163, 0.25, 0.5522], ["O", "4f", 0.0515, 0.5485, 0.2578], ["S", "2e", 0.6015, 0.25, 0.8449]], "relaxed_in": "r²SCAN", "before_relaxation": {"source": "a guess, made by putting other elements into another crystal's structure, and relaxing or resizing it with learned potentials", "space_group": "P2_1/m", "cell": {"a": 6.805, "b": 6.294, "c": 9.372, "beta": 98.78}, "sites": [["Cs", "2e", 0.1807, 0.25, 0.0271], ["Cs", "2e", 0.2462, 0.25, 0.5074], ["Cs", "2e", 0.7137, 0.25, 0.2396], ["P", "2e", 0.8225, 0.25, 0.7089], ["O", "2e", 0.7189, 0.25, 0.5515], ["O", "4f", 0.0504, 0.549, 0.2562], ["S", "2e", 0.6032, 0.25, 0.8449]]}}, "values": {"formation_energy_eV_per_atom": -2.106, "energy_above_hull_meV_per_atom": 0, "cohesive_energy_eV_per_atom": 4.22, "band_gap_eV": 4.45, "gap_is_direct": true, "least_direct_gap_eV": 4.45, "density_g_per_cm3": 4.26, "volume_Å3_per_atom": 24.83, "magnetic_order": "none", "dimensions_of_bonding": 3, "is_polar": false, "nearest_neighbours_Å": {"P–O": 1.53, "P–S": 2.11, "Cs–O": 2.93}, "neighbours": {"Cs1": "4 O (2 at 3.10 and 2 at 3.17 Å) and 3 S (1 at 3.54 and 2 at 3.60 Å) [1 more S at 4.05 Å]", "Cs2": "8 O at 3.14 to 3.69 Å and 1 S at 3.70 Å", "Cs3": "3 O (1 at 2.93 and 2 at 2.96 Å) and 3 S (1 at 3.69 and 2 at 3.81 Å) [CsO₃S₃ octahedron, angles 76 to 111°]", "P": "3 O (1 at 1.53 and 2 at 1.54 Å) and 1 S at 2.11 Å", "O1": "1 P at 1.53 Å and 5 Cs (4 at 2.93 to 3.21 and 1 at 3.69 Å)", "O2": "1 P at 1.54 Å and 5 Cs at 2.96 to 3.46 Å", "S": "1 P at 2.11 Å and 7 Cs at 3.54 to 3.81 Å"}, "shortest_distances_of_other_pairs_Å": {"Cs–P": 3.58, "Cs–Cs": 3.86}, "lowest_mixture_of_other_formulas": [{"formula": "Cs3PO4", "space_group": "Pnma", "share_of_atoms": 0.75, "formation_energy_eV_per_atom": -2.348, "structure_is_from": "the Materials Project"}, {"formula": "Cs3PS4", "space_group": "Pnma", "share_of_atoms": 0.25, "formation_energy_eV_per_atom": -1.221, "structure_is_from": "OQMD"}], "energy_above_that_mixture_meV_per_atom": -40}, "notes_on_the_results": {"notes": ["The relaxed crystal is itself among the listed phases, one built by analogy with a form of K₃PO₃S.", "No moments survive from a start with parallel spins.", "The band gap is direct, at Γ."]}, "run_times": {"relaxation_and_ground_state": ["The learned potential PET-MAD, first guess at the structure, which DFT may not use (16 atoms): 13 s on 4 vCPUs (AMD EPYC).", "r²SCAN single point (16 atoms, 24 k-points, spin-polarised): 17 s on 4 vCPUs (AMD EPYC).", "r²SCAN single point (16 atoms, 96 k-points): 9 s on 16 vCPUs (AMD EPYC).", "r²SCAN relaxation (16 atoms, 24 k-points, 5 steps): 9 s on 16 vCPUs (AMD EPYC).", "r²SCAN single point with band energies (16 atoms, 24 k-points, bands at 72 k-points): 10 s on 16 vCPUs (AMD EPYC).", "r²SCAN single point with band energies (16 atoms, 24 k-points, bands at 11 k-points): 12 s on 4 vCPUs (AMD EPYC).", "Together these used 10 vCPU-minutes."]}}